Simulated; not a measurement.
{"formula": "Mn3TeO8", "space_group": "P1", "property": "electronic permittivity and Born charges", "method": {"name": "HSE06 perturbation theory, with the ions held, on the structure from r²SCAN+U (U = 1.7 eV on Mn), in its magnetic order", "program": "dft", "known_error": "In our tests of HSE06 on 15 magnetic insulators, beside four in which it gave no value or didn't finish, the electronic permittivity was typically 6% from the measured one, and no crystal's mean error was much over 10%, except in two compounds of Eu, whose values were 20 and 51% too high."}, "notes": ["The indices and the reflectance, at normal incidence, hold well below the gap and above the vibrations, and the polarisability is by Clausius and Mossotti's relation. A single permittivity is a mean over directions, and the single index and the reflectance follow from the mean electronic permittivity. The principal indices are listed lowest first, and the birefringence is their spread.", "Tensors have x along a and y in the plane of a and b, and a Born tensor is that of the atom at its site's listed position, with a row for each direction of the field. An element's sites are numbered in the structure's order.", "The structure's stability wasn't tested in HSE06.", "The values leave out spin–orbit coupling.", "The remaining notes are on the crystal's structure and ground state.", "In our tests on oxides, the gap in r²SCAN with a U missed measured ones by 0.5 eV on average, and was about as often too wide as too narrow.", "r²SCAN+U can choose the wrong magnetic order, or give one to a crystal that really has none."], "caution": "Some of these results are doubtful; see the notes after them.", "structure": {"cell": {"a": 4.546, "b": 4.909, "c": 5.581, "alpha": 87.87, "beta": 87.43, "gamma": 85.61}, "sites": [["Mn", "1a", 0, 0, 0], ["Mn", "1a", 0.0123, 0.4994, 0.3125], ["Mn", "1a", 0.5049, 0.0023, 0.4891], ["Te", "1a", 0.5041, 0.4965, 0.7926], ["O", "1a", 0.2425, 0.1698, 0.2754], ["O", "1a", 0.2407, 0.6621, 0.0307], ["O", "1a", 0.2746, 0.1816, 0.7598], ["O", "1a", 0.2827, 0.6925, 0.5407], ["O", "1a", 0.7275, 0.3089, 0.5314], ["O", "1a", 0.729, 0.807, 0.7448], ["O", "1a", 0.7615, 0.331, 0.0219], ["O", "1a", 0.7684, 0.8351, 0.2599]], "relaxed_in": "r²SCAN+U (U = 1.7 eV on Mn)", "starting_structure": "a calculated one from the Open Quantum Materials Database"}, "values": {"electronic_permittivity": 5.85, "refractive_index": 2.42, "principal_refractive_indices": [2.26, 2.364, 2.616], "birefringence": 0.356, "reflectance_below_the_gap": 0.172, "electronic_polarisability_Å3_per_formula_unit": 18.3, "electronic_permittivity_tensor": [[5.54, -0.68, -0.04], [-0.68, 6.43, -0.28], [-0.04, -0.28, 5.56]], "born_charges_e": [{"site": "Mn1", "mean": 3.8, "tensor": [[3.83, -0.06, -0.29], [-0.15, 3.79, -0.31], [-0.24, -0.48, 3.77]]}, {"site": "Mn2", "mean": 3.78, "tensor": [[3.8, -0.57, -0.05], [-0.36, 4.6, -0.23], [0.03, -0.54, 2.95]]}, {"site": "Mn3", "mean": 4.46, "tensor": [[4.24, -0.53, -0.13], [-0.6, 4.89, -0.15], [-0.25, 0.09, 4.25]]}, {"site": "Te", "mean": 5.73, "tensor": [[4.67, -0.68, -0.05], [-0.73, 6.68, -0.28], [-0.31, -0.1, 5.85]]}, {"site": "O1", "mean": -2.1, "tensor": [[-2.17, 1.24, -0.84], [1.19, -2.47, 0.42], [-0.85, 0.63, -1.67]]}, {"site": "O2", "mean": -2.28, "tensor": [[-1.98, 0.9, 0.62], [0.67, -2.49, -0.01], [0.96, -0.31, -2.37]]}, {"site": "O3", "mean": -2.2, "tensor": [[-2.02, -0.51, 0.86], [-0.33, -2.17, -0.3], [0.86, -0.31, -2.41]]}, {"site": "O4", "mean": -2.12, "tensor": [[-1.84, -0.81, -0.26], [-0.82, -2.79, 0.34], [-0.26, 0.27, -1.72]]}, {"site": "O5", "mean": -2.18, "tensor": [[-2.13, -1.03, 0.54], [-0.81, -2.61, -0.27], [0.44, -0.16, -1.79]]}, {"site": "O6", "mean": -2.23, "tensor": [[-1.89, 0.04, -0.88], [-0.01, -2.33, 0.71], [-0.75, 0.51, -2.46]]}, {"site": "O7", "mean": -2.21, "tensor": [[-2.15, 1.06, -0.74], [0.9, -2.56, 0.26], [-0.85, 0.56, -1.93]]}, {"site": "O8", "mean": -2.46, "tensor": [[-2.36, 0.95, 1.23], [1.04, -2.55, -0.21], [1.21, -0.16, -2.46]]}]}, "ground_state": {"method": "r²SCAN+U", "program": "dft", "energy_above_hull_meV_per_atom": 29, "magnetic_order": "antiferromagnetic", "kind_of_order_is_decided_in_this_method": false}, "notes_on_the_results": {"notes": ["Where the gap without exact exchange is narrow or closed, as it is here, HSE06's electronic permittivity can be far off.", "The remaining notes are on the crystal's structure and ground state.", "The magnetic order is undecided, since the lowest states are too close to rank with confidence.", "The gap depends on the order: in r²SCAN+U and on the same k-points, another state, with a net moment of 11.0 μB per formula unit, has a gap that is 0.70 eV narrower."]}, "run_times": {"this_property": ["HSE06 single point (24 atoms, 36 k-points, spin-polarised): 9.4 min on 16 vCPUs (AMD EPYC).", "HSE06 DFPT permittivity and Born charges with their ground state (24 atoms, 36 k-points, further k-points of its own for the field's response, spin-polarised): 8.6 min on 32 vCPUs (AMD EPYC).", "Together these used 7.1 vCPU-hours."]}}